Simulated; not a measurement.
{"formula": "SrZnPF", "space_group": "P4/nmm", "property": "vacancy", "of": {"defect": "F vacancy", "charge": 0}, "method": {"name": "r²SCAN supercell, relaxed in a fixed cell", "program": "dft", "known_error": "In 25 pure metals the vacancy's energy was 0.3 eV from the measured one on average and up to 1.1 eV off, and five vacancies other than O's in compounds with a gap were 0.2 to 1.1 eV too low; no alloy or metallic compound was checked, and of magnetic compounds only two oxides, whose O vacancies were 0.3 and 0.9 eV too high."}, "notes": ["It is in a supercell of 64 atoms that repeats every 11.4 Å.", "In the compound the chemical potential of F is at most its element's, and wherever it is lower, the vacancy costs less by as much.", "This functional tends to spread electrons that may really be localised, with a distortion and a deep level, and no starting structure was made to localise a single one.", "Only the neutral defect was calculated, though in a crystal with a gap a charged one may cost less.", "The remaining notes are on the crystal's structure and ground state.", "The gap in r²SCAN is typically 20 to 30% too narrow, by our tests."], "caution": "Some of these results are doubtful; see the notes after them.", "values": {"formation_energy_with_its_atom_put_in_its_element_eV": 6.51, "the_same_with_no_atom_moved_eV": 6.92, "element_as": "F₂ molecules", "change_of_net_moment_muB": null}, "structure": {"origin_choice": 2, "cell": {"a": 4.013, "c": 9.014}, "sites": [["Sr", "2c", 0.25, 0.25, 0.3412], ["Zn", "2a", 0.75, 0.25, 0], ["P", "2c", 0.25, 0.25, 0.8392], ["F", "2b", 0.75, 0.25, 0.5]], "relaxed_in": "r²SCAN", "starting_structure": "a measured one from the Crystallography Open Database"}, "ground_state": {"method": "r²SCAN", "program": "dft", "energy_above_hull_meV_per_atom": 0, "magnetic_order": "none"}, "notes_on_the_results": {"notes": ["Relaxing moves the nearest atoms: 4 Sr by 0.19 Å outwards; 4 F by 0.14 Å inwards.", "It has no moment in this cell, where both spins share an odd number of electrons equally, though a lone vacancy would have at least one unpaired. The crystal's gap in r²SCAN is 1.19 eV, and the vacancy leaves 1.0 electrons in the conduction band or near it. Electrons or holes crowd the band of so small a cell, and an estimate of that, 0.36 eV, has been taken off the energy. Even so, the vacancy's energy can lie 0.5 eV from a lone one's.", "A learned potential (PET-OMat) gave DFT its first guess, and found no other low minimum by pushing the atoms around this vacancy."]}, "run_times": {"this_property": ["The learned potential PET-OMat, relaxations of a supercell with a vacancy (63 atoms, 1 defect position): 32 s on 16 vCPUs (AMD EPYC).", "r²SCAN relaxation in a fixed cell, 2 runs (9 k-points, 4 steps): 18 s (64 atoms) and 23 s (63 atoms) on 16 vCPUs (AMD EPYC).", "r²SCAN single point, 3 runs (63 atoms): from 15 s (16 k-points) to 50 s (9 k-points, spin-polarised) on 16 vCPUs (AMD EPYC), summing to 1.9 min.", "r²SCAN single point, 3 runs: from 6 s (8 atoms, 72 k-points) to 55 s (63 atoms, 9 k-points) on 4 vCPUs (AMD EPYC), summing to 71 s.", "Together these used 54 vCPU-minutes.", "Its runs, timed or not, include those on the perfect crystal, but not any shared ones behind its element's energy."]}}